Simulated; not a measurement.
{"formula": "LaMn2O5", "space_group": "Pbam", "property": "surface energy and band edges", "of": {"face": "(1 1 0)", "terminations": ["Mn, with 2 O at 0.32 Å, La at 0.48 Å and 3 O at 0.89 Å beneath it as cut", "2 O, with Mn at 0.81 Å, La at 1.00 Å, 4 O at 1.16 Å, La at 1.31 Å, Mn at 1.50 Å, 2 O at 2.31 Å, Mn at 2.52 Å, 2 O at 2.84 Å, La at 3.00 Å and 4 O at 3.44 Å beneath it as cut"]}, "method": {"name": "r²SCAN+U (U = 1.7 eV on Mn) on a slab", "program": "dft", "known_error": "Magnets with a gap are untested, and on ten faces of other crystals ionisation energies were on average 0.8 eV too low in r²SCAN and 0.4 eV off in HSE06, and up to 1.7 and 1.1 too low. No slab in those tests had a U."}, "notes": ["The slab was started in the crystal's magnetic order, and no other was tried at the face.", "The band edges are the crystal's own, and leave out the face's states in the gap, which either side may hold.", "The moments are sizes, for each element's outermost atoms, however deep those lie. Each is within a sphere whose radius is about 0.4 of its atom's shortest bond, so a change in that bond at the face changes the value by that alone.", "The cut breaks 12.0 La–O (2.41 to 2.58 Å) and 7.5 Mn–O (1.93 to 2.15 Å) bonds per nm², for the two new faces together.", "The slab's two sides differ, so its energy and stress are their means, and any pair of numbers is in the order of the terminations.", "The slab is bare and stoichiometric. A learned potential (PET-OMat) chose its cut and starting positions, from which r²SCAN+U relaxed it, with its middle held. A reconstruction may have been missed.", "The remaining notes are on the crystal's structure and ground state.", "In our tests on oxides, the gap in r²SCAN with a U missed measured ones by 0.5 eV on average, and was about as often too wide as too narrow.", "r²SCAN+U can choose the wrong magnetic order, or give one to a crystal that really has none."], "caution": "Some of these results are doubtful; see the notes after them.", "structure": {"cell": {"a": 7.695, "b": 8.715, "c": 5.744}, "sites": [["La", "4g", 0.1462, 0.3268, 0], ["Mn", "4e", 0, 0, 0.2594], ["Mn", "4h", 0.0886, 0.6485, 0.5], ["O", "4f", 0, 0.5, 0.281], ["O", "4g", 0.1524, 0.0499, 0], ["O", "4h", 0.1507, 0.061, 0.5], ["O", "8i", 0.0942, 0.7946, 0.2524]], "relaxed_in": "r²SCAN+U (U = 1.7 eV on Mn)", "starting_structure": "a calculated one from the Materials Project", "slab": {"atoms": 192, "thickness_A": 17.3, "surface_cell": {"a": 5.74, "b": 23.25, "gamma": 90.0}}}, "values": {"mean_surface_energy_J_per_m2": 1.46, "ionisation_energy_eV": [5.12, 5.72], "electron_affinity_eV": [3.22, 3.82], "filled_surface_states_above_valence_top_eV": 0.59, "empty_surface_states_below_conduction_bottom_eV": 0.52, "mean_tensile_surface_stress_averaged_over_directions_N_per_m": 0.0, "outer_atoms_move_out_from_slab_middle_A": [{"Mn": -0.52}, {"O": -0.34}], "moment_within_spheres_of_topmost_atoms_μB": [{"Mn": 3.08}, {"Mn": 2.41}], "their_moment_within_spheres_in_the_crystal_μB": [{"Mn": 3.28}, {"Mn": 3.28}]}, "ground_state": {"method": "r²SCAN+U", "program": "dft", "energy_above_hull_meV_per_atom": 0, "magnetic_order": "antiferromagnetic"}, "notes_on_the_results": {"notes": ["A calculation of the band edges in HSE06 failed, since the slab's spins changed in one of its runs.", "In the slab's middle, the orbitals that have a U started from the crystal's own filling. Near its faces they went on from a thinner slab's, which had started from that too. The free atoms were slightly shaken. Some or all of the outer Mn ions ended in another filling than the crystal's. The outer ions' other fillings weren't searched, and one may lie lower.", "Another cut of this face, which the learned potential puts about as low or lower, wasn't calculated to the end or failed a check."]}, "run_times": {"this_property": ["The learned potential PET-OMat, first guess at the structure, which DFT may not use (64 atoms): 9 s on 4 vCPUs (AMD EPYC).", "The learned potential PET-OMat, screening and relaxations of candidate slabs, 5 runs: from 12 s (at most 96 atoms) to 16 min (at most 200 atoms, 9 faces) on 16 vCPUs (AMD EPYC), summing to 23 min.", "r²SCAN+U relaxation in a fixed cell, 11 runs (spin-polarised): from 2.2 min (64 atoms, 20 k-points, 6 steps) to 15 min (128 atoms, 12 k-points, cell with vacuum, 8 steps) on 16 vCPUs (AMD EPYC), summing to 69 min.", "r²SCAN+U single point, 19 runs (spin-polarised): from 38 s (64 atoms, 20 k-points) to 14 min (192 atoms, 10 k-points, cell with vacuum) on 16 vCPUs, summing to 1.7 h.", "r²SCAN+U single point, 3 runs (spin-polarised, cell with vacuum): from 21 min (128 atoms, 80 k-points) to 39 min (192 atoms, 30 k-points) on 32 vCPUs, summing to 87 min.", "r²SCAN+U single point with band energies, 4 runs (spin-polarised): from 25 s (64 atoms, 12 k-points, bands at 1 k-point) to 23 min (192 atoms, 10 k-points, bands at 14 k-points, cell with vacuum) on 16 vCPUs, summing to 57 min.", "HSE06 single point with band energies (64 atoms, 8 k-points, bands at 2 k-points, spin-polarised): 1.8 min on 32 vCPUs (AMD EPYC).", "HSE06 single point, 3 runs (spin-polarised, cell with vacuum): from 2.0 h to 5.1 h (both of those: 128 atoms, 3 k-points) on 32 vCPUs, summing to 9.2 h.", "Together these used 409 vCPU-hours.", "These runs were for 5 cuts of its faces together."]}}